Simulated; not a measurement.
{"step": "Ru(C6H6)(chd)* → Ru(chd)* + C6H6*", "covered_by": "Al*, 24 in the cell, or 14.9 a nm²", "abbreviations": {"chd": "1,3-cyclohexadiene, C6H8", "C6H6": "benzene, C6H6"}, "face": "RuAl(100)", "about": "Part of a network of reactions for the thermal atomic layer deposition of RuAl on itself. The slab was cut from the crystal at rev-vdW-DF2's lattice (a = 2.993 Å), and is 8.8 Å thick, with its lowest 57% of atoms held and Al outermost. In rev-vdW-DF2 it had the lowest surface energy of 8 endings of 5 low-index faces that aren't polar, each in its smallest cell, at chemical potentials midway between those of the film's equilibria with its two neighbouring solids. In rev-vdW-DF2's tests of this slab with Cl, CO and an adatom, a finer k-mesh than the energies' moved an energy of adsorption by up to 0.02 eV (0.9%), a wider cell (where the site was the same) by 0.02 eV (0.9%), and more held layers by 0.02 eV (1.2%), where the percentages are of those energies' mean size.", "method": "Plane-wave PAW DFT in our DFT code. rev-vdW-DF2 made the structures and vibrations, from starts that learned potentials proposed, and r²SCAN+rVV10, optB88-vdW and RPBE are single points on those structures. optB88-vdW is close kin to rev-vdW-DF2, so their agreement shows little. RPBE has no dispersion, so it binds large fragments too weakly, to the slab and to each other. A star marks what is adsorbed. Energies are electronic, with no zero-point energy unless they say so. PET-MAD ran with D3 dispersion. The slab is Al72Ru54, with its lowest 72 atoms held, in a cell of 1.61 nm² by 32.5 Å, with a dipole correction. Its k-mesh is 2×2 shifted for structures and 3×3 for energies, which are extrapolated from a Gaussian smearing of 0.2 eV. Each energy had a search for lower electronic states. rev-vdW-DF2's also tested for a magnet, and the other methods have spin only where it found one. In a bond or a structure the slab's atoms are marked (s) and the layer's (l), and z is from the slab's highest atom under the layer alone. Atoms count as bonded within 1.22 times the sum of their covalent radii plus 0.1 Å, and hollows of different stacking aren't told apart. Wavenumbers are with the slab held still, so by the reduced mass the stretch of a bond to one of its atoms is too low, by up to about half where that atom is much the lighter. The layer is held still too, so the stretch of a heavy atom's bond to one of its light atoms can be several times too low. The layer serves as the surface. Its atoms stay near their places in the lowest arrangement found in which all touch the slab, and none of the slab's moves by over about 1.8 Å. Each energy is taken against that layer alone. Whatever the equation names is added to the whole layer. Whether such a layer would form, or last at a process's temperature, isn't tested here. Each reactant and product is at its lowest found, in a cell of its own with the whole layer. But Ru(C6H6)(chd)* was sought by landing the free molecule, so a lower form may lie behind a barrier. A path may pass through such a form, and the values still count from the given one.", "the_layer_alone_in_rev-vdW-DF2": {"copies_by_their_bonds": {"Al to 4 Al and 1 Ru": 12, "Al to 4 Al": 6, "no bond to the slab": 6}, "contacts_of_bonding_length_between_copies": {"Al–Al": 60}}, "search": "The learned potential PET-MAD began 64 scans, and refined the lowest. DFT tried 2 of its lowest paths, and a lower one may exist. Moves between sites are taken to be faster than the step.", "known_errors": ["Against 15 barriers of small molecules on Ru, Rh, Ir and NiAl, derived from measurements (three are those of functionals that match molecular beams, one of them RPBE), the mean absolute error was 0.41 eV (46% of the mean size) in rev-vdW-DF2, 0.50 (55%) in r²SCAN+rVV10, 0.35 (39%) in optB88-vdW and 0.16 (18%) in RPBE. On average rev-vdW-DF2 put the 7 from the gas 0.56 eV (77%) too low, the 5 splittings on the surface 0.29 eV (31%) too low and the 3 recombinations 0.28 eV (22%) too high. In rev-vdW-DF2, 29 differences between them of over 0.2 eV (0.87 on average) were 58% off, and 86% had the right sign. So rev-vdW-DF2 missed our pass mark (0.2 eV and 25%, with differences under 50% off and 85% right in sign). RPBE met it. Trends between faces are barely tested. No measured case had a halogen, a precursor or a large ligand, or was on Mo or a silicide.", "In all 26 whole reactions that were checked against tabulated enthalpies (of metal halides, carbonyls and RuO₄), all four methods put the way from the gaseous precursor to the film too far uphill, by a mean 1.6 to 1.9 eV a molecule (47% to 57% of the mean size). Their spread doesn't show this error, and how it's shared among the steps is unknown.", "That check is of clean faces. Among spectators only two values were checked, water's binding among O on Ru and CO's barrier to burning among O on Rh (with 0.44 of a layer, against the measured 0.5), and the mean absolute error was 0.18 eV (20% of the mean size) in rev-vdW-DF2, 0.33 (37%) in r²SCAN+rVV10, 0.18 (21%) in optB88-vdW and 0.27 (30%) in RPBE. These are too few for a pass.", "A lower arrangement may exist. A fragment that is no step's reactant has seldom had such a start.", "Of 161 random states and tops on covered faces, a search twice as long from another seed found one lower by over 0.1 eV for 29 (18%), by 1.12 eV at most, and only a higher one for 25. It found one for 1 of the 2 that had none.", "In 14 random cases with no spin in the narrower cells, VASP's r²SCAN+rVV10 gave the saddles' heights over their two ends within 0.008 eV of this program's on average (1.0% of their mean size), and 0.04 eV at worst."], "outcome": "The top is a saddle that was converged on DFT's forces, with a negative curvature along its mode. DFT relaxations from its two sides gave the structures before and after it. Those could stop at 0.05 eV/Å, so either may be a shelf and no true minimum. It's the highest point of a path of several stages, not all of which DFT followed. The reactants are still whole on both sides of this saddle, so it only changes how they're bound. ", "top_above_the_reactants_eV": {"covered": {"rev-vdW-DF2": 1.6, "r²SCAN+rVV10": 1.64, "optB88-vdW": 1.55, "RPBE": 1.59, "range": "0.09 eV, 6% of their mean size (0.09 eV without RPBE)"}}, "top_above_the_free_molecule_eV": {"covered": {"rev-vdW-DF2": 0.77, "r²SCAN+rVV10": 0.82, "optB88-vdW": 0.58, "RPBE": 1.92, "range": "1.34 eV, 131% of their mean size (0.24 eV without RPBE)", "signs": "agree"}}, "rates": {"about": "By transition-state theory, at kT/h over the highest in free energy of the top and the two sides, with no tunnelling, diffusion or count of equivalent paths. Where two fragments meet, a constant is per site, and is to be multiplied by both coverages. The adsorbate's atoms vibrate harmonically on a rigid slab, with imaginary modes and those under 50 cm⁻¹ raised to that, which understates the entropy of what is loosely bound. They leave out the layer's own vibrations and the entropy of its arrangements. The products apart have no energy here, so no rise to them is counted.", "°C": [200, 300, 400], "forward": {"rev-vdW-DF2_zero_point_change_to_the_top_eV": -0.1, "rev-vdW-DF2_prefactor_over_the_top_at_300_°C_per_s": "2.1e+11", "log10_rate_constant_per_s": {"rev-vdW-DF2": [-4.7, -1.9, 0.1], "r²SCAN+rVV10": [-5.1, -2.2, -0.2], "optB88-vdW": [-4.1, -1.4, 0.5], "RPBE": [-4.6, -1.8, 0.2], "range": [1.0, 0.8, 0.7], "range_without_RPBE": [1.0, 0.8, 0.7]}}, "from_the_gas": {"about": "Of an ideal gas that is trapped at every collision, and then either leaves or takes this step, on 15 sites a nm².", "collisions_per_site_and_s_at_10_Pa": [5000.0, 4600.0, 4200.0], "log10_chance_per_collision": {"rev-vdW-DF2": [-13.6, -12.2, -11.1], "r²SCAN+rVV10": [-14.1, -12.6, -11.5], "optB88-vdW": [-11.5, -10.5, -9.7], "RPBE": [-25.8, -22.2, -19.7], "range": [14.3, 11.7, 10.0], "range_without_RPBE": [2.6, 2.1, 1.8]}}}, "in_rev-vdW-DF2": {"apart": {"Ru(C6H6)(chd)*": "no bond to the slab"}, "along_the_path": {"before": {"eV_against_the_top_on_the_structures_mesh": -0.9, "parting_Ru1–C22_Å": 2.16, "bonded": "C to 1 Al (×2)"}, "top": {"eV_against_the_top_on_the_structures_mesh": 0.0, "parting_Ru1–C22_Å": 2.09, "bonded": "C to 1 Al (×2)"}, "after": {"eV_against_the_top_on_the_structures_mesh": -0.36, "parting_Ru1–C22_Å": 2.12, "bonded": "Ru to 1 Al; C to 1 Al (×2)"}}, "at_the_top": {"bonds_to_the_slab_Å": {"C18–Al(l)": [2.11], "C20–Al(l)": [1.97]}, "own_bonds_Å": {"Ru1–C2": 2.11, "Ru1–C4": 2.18, "C2–C4": 1.44, "Ru1–C6": 2.27, "C4–C6": 1.41, "C6–C8": 1.52, "C8–C11": 1.54, "Ru1–C14": 2.14, "C2–C14": 1.43, "C11–C14": 1.52, "C16–C18": 1.47, "Ru1–C20": 2.39, "C18–C20": 1.53, "Ru1–H21": 1.89, "C20–H21": 1.21, "Ru1–C22": 2.09, "C20–C22": 1.5, "Ru1–C24": 2.19, "C22–C24": 1.42, "C16–C26": 1.37, "C24–C26": 1.45}, "bader_charge_e": -1.27, "bader_charges_e": {"Ru1": 0.48, "C2": -0.11, "C4": -0.1, "C6": -0.12, "C8": 0.05, "C11": 0.04, "C14": -0.08, "C16": -0.04, "C18": -0.51, "C20": -0.63, "C22": -0.15, "C24": -0.08, "C26": -0.04}, "work_function_eV": {"the_layer_alone": 4.27, "with_it": 3.95}, "wavenumbers_cm-1": "26i 26 50 66 75 83 106 139 171 187 215 218 281 314 375 394 443 479 495 519 559 564 589 601 667 720 760 769 792 820 836 852 853 863 875 887 901 919 944 957 969 971 988 1000 1010 1052 1084 1101 1122 1126 1156 1161 1212 1244 1250 1295 1306 1313 1374 1381 1401 1407 1414 1420 1436 1463 1523 1912 2886 2894 2903 2910 2920 2993 3010 3041 3051 3056 3064 3076 3079", "structure_Å": "Ru1 0.00 0.00 6.38; C2 0.18 -1.48 7.87; H3 1.16 -1.62 8.34; C4 -0.73 -0.49 8.37; H5 -0.43 0.18 9.18; C6 -1.89 -0.25 7.60; H7 -2.50 0.62 7.86; C8 -2.62 -1.41 6.95; H9 -3.19 -1.04 6.08; H10 -3.38 -1.80 7.65; C11 -1.66 -2.54 6.52; H12 -1.87 -2.87 5.49; H13 -1.82 -3.44 7.15; C14 -0.21 -2.11 6.65; H15 0.52 -2.76 6.16; C16 2.09 2.74 6.35; H17 2.35 3.67 6.87; C18 1.40 2.83 5.06; H19 0.65 3.65 5.08; C20 0.72 1.51 4.67; H21 -0.33 1.50 5.27; C22 1.52 0.28 4.97; H23 1.72 -0.49 4.22; C24 2.16 0.28 6.23; H25 2.78 -0.58 6.52; C26 2.37 1.54 6.93; H27 2.84 1.51 7.92; Al(l) 2.38 3.50 3.31; Al(l) 0.07 1.41 2.81"}}, "notes": ["Ru(C6H6)(chd)* is taken as it lands from the gas, with no full bond from its Ru to the slab. A form with one may be much lower, and may be the one in which it lands on another face.", "The clean face's top is no saddle.", "In RPBE the reactant lies above the free molecule at this structure, so barriers and rates from that state mean little there."], "doubts": ["Some of these results are doubtful; see the notes after them."], "notes_on_the_results": {"doubts": ["The layer itself may not last. In rev-vdW-DF2 a structure of it in which a copy rose out of contact with the slab lay 0.27 eV lower, and was set aside."]}, "run_times": ["a search for a fragment's layers with the learned potential PET-MAD (162 atoms): 1,801 s on 16 vCPUs (AMD EPYC).", "anneals by molecular dynamics, and relaxations with a learned potential, and not DFT (150 atoms): 136 s on one shared H100.", "relaxations with a learned potential, and not DFT (150 atoms): 1 s on one shared H100.", "rev-vdW-DF2 relaxation of a slab in our DFT code, 4 runs (150 atoms): 68 to 233 s each on 16 vCPUs (AMD EPYC, Intel Xeon).", "rev-vdW-DF2 single point on a slab in our DFT code, with a search for lower electronic states, 3 runs (150 atoms): 96 to 552 s each on 16 vCPUs (AMD EPYC, Intel Xeon).", "a search for a fragment's poses with the learned potential PET-MAD (177 atoms): 2,142 s on 16 vCPUs (Intel Xeon).", "a search for a step's saddles with the learned potential PET-MAD (177 atoms): 10,287 s on 16 vCPUs (Intel Xeon).", "rev-vdW-DF2 search for a saddle and its ends in our DFT code, with the learned potential PET-MAD choosing the steps (177 atoms): 34,363 s on 16 vCPUs (Intel Xeon).", "r²SCAN+rVV10 single point on a slab in our DFT code, with a search for lower electronic states, 2 runs (150 to 177 atoms): 295 to 847 s each on 16 vCPUs (AMD EPYC, Intel Xeon).", "optB88-vdW single point on a slab in our DFT code, with a search for lower electronic states, 2 runs (150 to 177 atoms): 107 to 342 s each on 16 vCPUs (AMD EPYC, Intel Xeon).", "RPBE single point on a slab in our DFT code, with a search for lower electronic states, 2 runs (150 to 177 atoms): 125 to 132 s each on 16 vCPUs (Intel Xeon).", "rev-vdW-DF2 single point on a slab in our DFT code, with a search for lower electronic states (177 atoms): 372 s on 32 vCPUs (Intel Xeon).", "a run of our DFT code that needed more memory, 5 runs (177 atoms): 181 to 1,155 s each on 16 vCPUs (AMD EPYC, Intel Xeon).", "rev-vdW-DF2 force constants of an adsorbate by finite differences in our DFT code, 5 runs (177 atoms): 840 to 1,586 s each on 32 vCPUs (AMD EPYC, Intel Xeon)."]}